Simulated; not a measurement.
{"material": "amorphous Ta₂O₅ on GaN", "family": "amorphous insulators on GaN and silicon carbide", "design": {"channel": "GaN", "host": "Ta", "guest": null, "share": 0.2, "nitrogen": 0}, "what": "one cell of amorphous Ta₂O₅", "formula": "Ta28O70", "method": "Quenched from the melt with the learned potential PET-MAD, which also gave the vibrations, and relaxed with its cell in r²SCAN (our DFT code). The gap with vibrations is from one snapshot, so its difference from the gap at rest is noisy. A gap is at Γ. It passes over one filled level for every 20 anions, and up to as many empty ones that are spread over fewer than ten atoms. The optical permittivity is from r²SCAN in VASP.", "check_against_measurements": {"summary": "Barriers for holes were compared with 18 photoemission values from three groups, mostly of simple oxides on GaN. A change of insulator within one group's values was 0.63 eV off, against 1.03 eV for predicting no change, but among the metal oxides alone it was hardly better than predicting no change. Barriers for electrons failed the same check (1.6 eV off, no better than no change), and oxynitrides, the interface's own dipole and the other properties are unchecked.", "properties": {"barrier for holes": {"bar": "missed, with an error in a change of 0.63 eV, where 0.5 was allowed and predicting no change gives 1.03", "least_change_taken_as_resolved": "0.65 eV"}}, "failed": {"barrier for electrons": "an error in a change of 1.63 eV, against a bar of 0.50 and 1.60 for predicting no change"}}, "caveats": ["The hybrid's gaps of these glasses can miss those of real films by about 2 eV either way. Silica's is 9.9 eV against a measured 8.9 (Afanas'ev and Stesmans, 2000), and MgO's barriers on GaN are 2.3 eV for holes and 0.1 for electrons, against a measured 1.2 and 2.8 (Supardan and colleagues, 2019)."], "caution": "Some of these results are doubtful; see the notes after them.", "quench_ps": 13.8, "partly_crystallised": false, "density_g_cm3": 7.064, "optical_permittivity_zz": 4.134, "gap_ev": {"r2scan": 4.027, "hse06": 5.078, "dielectric_dependent_pbe0": 5.769, "dielectric_dependent_pbe0_with_vibrations": 5.697}, "cations": {"Ta": {"anions_around": 5.5, "median_bond_angstrom": 1.948}}, "largest_force_left_ev_angstrom": 0.018, "structure_from_learned_potential": {"lattice_angstrom": [[11.332, 0.0, 0.0], [0.0, 11.332, 0.0], [0.0, 0.0, 11.332]], "sites_fractional": [["O", 0.3515, 0.9276, 0.8462], ["O", 0.2098, 0.0605, 0.6047], ["O", 0.8599, 0.741, 0.4536], ["O", 0.6081, 0.9209, 0.4259], ["Ta", 0.3976, 0.5884, 0.6358], ["O", 0.31, 0.6918, 0.7493], ["O", 0.6853, 0.5388, 0.6213], ["Ta", 0.2033, 0.4534, 0.9274], ["O", 0.4895, 0.5246, 0.7539], ["O", 0.2329, 0.0848, 0.3439], ["Ta", 0.8523, 0.178, 0.5479], ["O", 0.5912, 0.8501, 0.9634], ["O", 0.787, 0.8632, 0.8392], ["O", 0.1276, 0.409, 0.4265], ["O", 0.3729, 0.9219, 0.4683], ["Ta", 0.9908, 0.7768, 0.3666], ["Ta", 0.3029, 0.0488, 0.1826], ["Ta", 0.9691, 0.4553, 0.4087], ["O", 0.0978, 0.8467, 0.4787], ["Ta", 0.3344, 0.0815, 0.4735], ["O", 0.3025, 0.2561, 0.5334], ["O", 0.1311, 0.8735, 0.7453], ["O", 0.2443, 0.5237, 0.5926], ["Ta", 0.2884, 0.4117, 0.4735], ["O", 0.1839, 0.618, 0.9344], ["O", 0.3617, 0.7581, 0.0026], ["O", 0.7074, 0.7761, 0.6066], ["O", 0.6014, 0.4433, 0.9451], ["O", 0.5031, 0.8123, 0.2358], ["O", 0.8185, 0.4418, 0.7978], ["O", 0.7675, 0.869, 0.1098], ["O", 0.5046, 0.1188, 0.5357], ["Ta", 0.0411, 0.1155, 0.984], ["O", 0.0944, 0.2933, 0.6616], ["O", 0.5515, 0.3607, 0.1825], ["O", 0.4456, 0.0993, 0.3203], ["O", 0.9207, 0.9103, 0.6731], ["O", 0.3349, 0.2274, 0.1558], ["O", 0.3488, 0.437, 0.0153], ["O", 0.7271, 0.0768, 0.6461], ["Ta", 0.5995, 0.0754, 0.3828], ["Ta", 0.4755, 0.7906, 0.4075], ["Ta", 0.387, 0.3776, 0.1653], ["O", 0.3959, 0.1648, 0.7317], ["O", 0.275, 0.3651, 0.7991], ["O", 0.0547, 0.4416, 0.8409], ["O", 0.171, 0.0673, 0.0833], ["O", 0.9101, 0.3009, 0.4598], ["Ta", 0.0724, 0.6969, 0.0749], ["Ta", 0.3795, 0.7177, 0.1737], ["O", 0.9782, 0.0725, 0.5337], ["O", 0.4732, 0.5759, 0.1495], ["O", 0.5694, 0.9462, 0.7392], ["O", 0.1114, 0.8201, 0.9562], ["O", 0.9763, 0.6877, 0.7583], ["O", 0.8986, 0.9293, 0.337], ["O", 0.6923, 0.6397, 0.857], ["Ta", 0.231, 0.223, 0.7254], ["Ta", 0.6588, 0.4885, 0.7812], ["O", 0.1576, 0.1579, 0.8566], ["O", 0.9513, 0.2577, 0.9909], ["O", 0.8066, 0.5211, 0.3998], ["Ta", 0.9613, 0.3987, 0.7133], ["O", 0.0257, 0.6153, 0.3584], ["O", 0.4417, 0.4768, 0.514], ["O", 0.9063, 0.7475, 0.9768], ["O", 0.9698, 0.3755, 0.2507], ["Ta", 0.0748, 0.95, 0.605], ["O", 0.8713, 0.2536, 0.6919], ["O", 0.7154, 0.1768, 0.447], ["O", 0.2088, 0.6631, 0.1581], ["O", 0.6917, 0.0732, 0.2388], ["O", 0.3252, 0.4289, 0.3088], ["O", 0.4621, 0.7214, 0.5646], ["Ta", 0.4941, 0.9747, 0.9215], ["O", 0.612, 0.3082, 0.7217], ["Ta", 0.9702, 0.8245, 0.8286], ["O", 0.3527, 0.6966, 0.3458], ["Ta", 0.9524, 0.3949, 0.0931], ["O", 0.4309, 0.0274, 0.0633], ["O", 0.2943, 0.8882, 0.1974], ["O", 0.128, 0.3836, 0.0555], ["O", 0.5743, 0.1155, 0.8764], ["O", 0.9602, 0.4946, 0.5807], ["Ta", 0.7305, 0.6357, 0.4933], ["Ta", 0.7338, 0.7523, 0.9788], ["Ta", 0.2637, 0.7855, 0.8715], ["Ta", 0.5611, 0.1563, 0.7095], ["O", 0.9809, 0.5588, 0.0746], ["Ta", 0.7228, 0.9097, 0.6927], ["O", 0.7836, 0.4161, 0.1023], ["O", 0.008, 0.7904, 0.1971], ["O", 0.9724, 0.0074, 0.8915], ["O", 0.6076, 0.6741, 0.3973], ["Ta", 0.6312, 0.4853, 0.0953], ["O", 0.6965, 0.6411, 0.0968], ["Ta", 0.8276, 0.9851, 0.2014], ["O", 0.9394, 0.0706, 0.1223]]}, "structure_after_r2scan": {"lattice_angstrom": [[11.302, -0.231, 0.083], [-0.231, 11.172, -0.459], [0.083, -0.459, 11.543]], "sites_fractional": [["O", 0.3611, 0.9245, 0.8741], ["O", 0.215, 0.0597, 0.5879], ["O", 0.8417, 0.7299, 0.4217], ["O", 0.6104, 0.9162, 0.4254], ["Ta", 0.3812, 0.5963, 0.6325], ["O", 0.2949, 0.7057, 0.7456], ["O", 0.6755, 0.5473, 0.6234], ["Ta", 0.1776, 0.4394, 0.9504], ["O", 0.4724, 0.5561, 0.7615], ["O", 0.2408, 0.0516, 0.3099], ["Ta", 0.8512, 0.1895, 0.5752], ["O", 0.6096, 0.887, 0.9896], ["O", 0.7994, 0.8557, 0.8459], ["O", 0.1179, 0.3797, 0.4058], ["O", 0.3717, 0.9052, 0.4497], ["Ta", 0.9873, 0.7534, 0.3605], ["Ta", 0.3223, 0.0696, 0.1583], ["Ta", 0.9605, 0.4312, 0.4068], ["O", 0.0868, 0.8364, 0.4839], ["Ta", 0.3262, 0.0685, 0.449], ["O", 0.327, 0.2371, 0.4581], ["O", 0.1243, 0.8809, 0.7432], ["O", 0.2274, 0.5452, 0.5761], ["Ta", 0.2648, 0.3941, 0.4881], ["O", 0.1833, 0.6081, 0.9307], ["O", 0.3919, 0.7173, 0.9847], ["O", 0.7134, 0.774, 0.5918], ["O", 0.5818, 0.4517, 0.9372], ["O", 0.5148, 0.8095, 0.2345], ["O", 0.801, 0.483, 0.812], ["O", 0.7996, 0.8978, 0.1176], ["O", 0.4888, 0.0974, 0.5382], ["Ta", 0.0463, 0.1262, 0.9908], ["O", 0.188, 0.3128, 0.6253], ["O", 0.5528, 0.3814, 0.1791], ["O", 0.4673, 0.0849, 0.3137], ["O", 0.921, 0.8905, 0.6805], ["O", 0.3421, 0.2463, 0.1837], ["O", 0.2758, 0.4541, 0.0832], ["O", 0.7336, 0.0659, 0.6677], ["Ta", 0.6034, 0.0746, 0.4011], ["Ta", 0.4753, 0.781, 0.3969], ["Ta", 0.3847, 0.4087, 0.1948], ["O", 0.4001, 0.1818, 0.7216], ["O", 0.2788, 0.3538, 0.8476], ["O", 0.0547, 0.4262, 0.8254], ["O", 0.1964, 0.0813, 0.0567], ["O", 0.9007, 0.2715, 0.4496], ["Ta", 0.0627, 0.6882, 0.0586], ["Ta", 0.3803, 0.7346, 0.1594], ["O", 0.9727, 0.0764, 0.5738], ["O", 0.4667, 0.5749, 0.141], ["O", 0.5808, 0.8997, 0.7645], ["O", 0.1179, 0.8135, 0.9495], ["O", 0.9772, 0.6603, 0.7626], ["O", 0.9401, 0.9275, 0.3341], ["O", 0.6711, 0.6642, 0.8688], ["Ta", 0.2417, 0.2209, 0.7356], ["Ta", 0.631, 0.5146, 0.7818], ["O", 0.1283, 0.1491, 0.832], ["O", 0.8959, 0.217, 0.0041], ["O", 0.7967, 0.4965, 0.4043], ["Ta", 0.9435, 0.4871, 0.7335], ["O", 0.0231, 0.5924, 0.3646], ["O", 0.4212, 0.4476, 0.5537], ["O", 0.9114, 0.7393, 0.974], ["O", 0.9408, 0.3613, 0.2393], ["Ta", 0.0735, 0.9497, 0.6089], ["O", 0.8866, 0.3031, 0.6879], ["O", 0.6817, 0.1941, 0.5224], ["O", 0.2016, 0.7069, 0.1428], ["O", 0.742, 0.0931, 0.3014], ["O", 0.3359, 0.4518, 0.3421], ["O", 0.4516, 0.7141, 0.5498], ["Ta", 0.513, 0.9901, 0.9152], ["O", 0.6064, 0.3334, 0.7191], ["Ta", 0.9775, 0.8254, 0.8293], ["O", 0.3459, 0.6977, 0.3196], ["Ta", 0.9256, 0.3694, 0.0846], ["O", 0.4585, 0.0788, 0.0494], ["O", 0.337, 0.8995, 0.1382], ["O", 0.0926, 0.3079, 0.0234], ["O", 0.5782, 0.1214, 0.8366], ["O", 0.9581, 0.4879, 0.5701], ["Ta", 0.7169, 0.6222, 0.4838], ["Ta", 0.736, 0.7756, 0.9931], ["Ta", 0.2785, 0.7726, 0.8913], ["Ta", 0.5703, 0.176, 0.6825], ["O", 0.0205, 0.5175, 0.052], ["Ta", 0.7306, 0.8981, 0.7025], ["O", 0.778, 0.4378, 0.082], ["O", 0.9779, 0.7386, 0.1946], ["O", 0.9807, 0.9877, 0.9167], ["O", 0.5953, 0.6474, 0.3878], ["Ta", 0.6203, 0.5006, 0.0856], ["O", 0.6905, 0.663, 0.0988], ["Ta", 0.8672, 0.0066, 0.2253], ["O", 0.9863, 0.088, 0.1493]]}, "notes_on_the_results": {"known_limit": "Against 12 measured cases on GaN and SiC, ten of this method's conduction edges were within about 0.8 eV, as often high as low. MgO's was about 3 eV too low, and that of an oxide of Al and Ti 1.5 eV too high. So a change in the barrier for electrons between insulators was no better than predicting none. "}, "run_times": ["r²SCAN and HSE06 on the channel's crystal in our DFT code (4 atoms): 11 s on 16 vCPUs (Intel Xeon).", "melt, quench and vibrations of the glass with PET-MAD, 6 runs (98 atoms): 900 to 1,981 s each on 4 vCPUs (AMD EPYC, Intel Xeon).", "r²SCAN relaxation of the glass in our DFT code, 6 runs (98 atoms): 135 to 507 s each on 16 vCPUs (AMD EPYC, Intel Xeon).", "levels of the glass in our DFT code, once with HSE06 and twice with dielectric-dependent PBE0, 6 runs (98 atoms): 205 to 414 s each on 16 vCPUs (AMD EPYC).", "melt and quench of the insulator on the channel with PET-MAD, 10 runs (282 atoms): 647 to 1,406 s each on 16 vCPUs (AMD EPYC, Intel Xeon).", "r²SCAN relaxation of the stack in our DFT code, 10 runs (372 atoms): 353 to 814 s each on 16 vCPUs (AMD EPYC, Intel Xeon)."]}